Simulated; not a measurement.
{"formula": "Sr4Cr3O10", "space_group": "I4/mmm", "property": "orbital make-up of the electronic states", "method": {"name": "r²SCAN+U (U = 1 eV on Cr), with Löwdin's projections of the states", "program": "our DFT code", "known_error": "In our tests on eleven compounds of Cr to Ni, VASP's U, which acts on other orbitals than our DFT code's, gave the d states 1 to 9 points more of the valence edge, in one made the lowest empty state another band's, and moved the d states' centre up by up to 0.4 eV and the anion's p down by up to 0.6 in the five where those were compared, while another choice of orbitals often changes a share by 10 to 60% of itself."}, "notes": ["Our DFT code projects the states on free atoms' orbitals, made orthogonal by Löwdin's method, and our own script averages over energy, so counts and shares are approximate.", "A shell's centre is the mean energy of the middle 80% of its filled states, over all its element's atoms, and its marks are the means around their 10% and 90% points. Its count includes its share of the bonds, so a formally empty shell has one too.", "What a shell has below the lowest energy that is counted, as in the 2s bands of N, O and F, is left out, so its count can be short.", "Energies are from the valence-band top, and states are counted down to −12 eV. A shell may have gaps between its marks, so its centre is a mean and needn't be a level. Weight in a distant band can pull a mark far out, and the centre too.", "The U lowers the filled states of the shell that it acts on and raises the empty ones, so these figures depend on its size.", "The shares of the highest filled and the lowest empty state are means over any states that are degenerate with them. Those within 0.3 eV can differ, since a flatter band nearby can outweigh that state.", "The rest of the states lies in shells that aren't named, such as most elements' outer s, or in no orbital, as between the atoms. Most metals' empty p shells aren't projected on, so their neighbours' counts and shares take in part of that weight.", "The empty d shell of Sr is projected on for the shares, and not for the counts.", "The d shell of Sr is wide enough to take in part of the neighbours' states, so its weight in the filled states can be too high.", "The remaining notes are on the crystal's structure and ground state.", "r²SCAN+U can choose the wrong magnetic order, or give one to a crystal that really has none."], "caution": "The crystal's structure or ground state is in some doubt; see the notes after the results.", "values": {"filled_shells": {"Cr 3d": {"electrons_per_atom": 4.0, "centre_eV": -3.54, "lower_mark_eV": -5.4, "upper_mark_eV": -0.5}, "O 2p": {"electrons_per_atom": 5.1, "centre_eV": -3.0, "lower_mark_eV": -5.2, "upper_mark_eV": -1.0}}, "shares_within_0.3_eV_of_the_valence_band_top_percent": {"O 2p": 53, "Cr 3d": 41, "Sr 4d": 3, "the rest": 2}, "shares_within_0.3_eV_of_the_conduction_band_bottom_percent": {"Cr 3d": 62, "O 2p": 32, "Sr 4d": 3, "the rest": 3}, "shares_of_the_highest_filled_state_percent": {"O 2p": 56, "Cr 3d": 40, "Sr 4d": 2, "the rest": 3}, "shares_of_the_lowest_empty_state_percent": {"Cr 3d": 66, "O 2p": 25, "Sr 4d": 2, "the rest": 7}}, "structure": {"cell": {"a": 3.858, "c": 27.247}, "sites": [["Sr", "4e", 0, 0, 0.2998], ["Sr", "4e", 0, 0, 0.4324], ["Cr", "2a", 0, 0, 0], ["Cr", "4e", 0, 0, 0.1384], ["O", "4c", 0, 0.5, 0], ["O", "4e", 0, 0, 0.0685], ["O", "4e", 0, 0, 0.2074], ["O", "8g", 0, 0.5, 0.1374]], "relaxed_in": "r²SCAN+U (U = 1 eV on Cr)", "starting_structure": "a calculated one from the Open Quantum Materials Database"}, "ground_state": {"method": "r²SCAN+U", "program": "our DFT code", "energy_above_hull_meV_per_atom": 20, "magnetic_order": "antiferromagnetic"}, "notes_on_the_results": {"notes": ["The remaining notes are on the crystal's structure and ground state.", "The electrons with a U may settle in several states, and this is the lowest that a search found in this cell.", "In our tests on oxides of tetravalent or pentavalent Cr, so narrow a gap in r²SCAN with a U was typically a quarter of HSE06's. So it may be several times too narrow, though the only one that we could set against measurement was too wide."]}, "run_times": {"this_property": ["Our DFT code, r²SCAN+U single point with density of states, 2 runs (34 atoms, 6×6×6 k-mesh, 1,210-point k-mesh for the density of states, spin-polarised): 3.3 to 3.4 min each on 16 vCPUs (AMD EPYC).", "Of these, the runs added for the analysis of the shells used 54 vCPU-minutes.", "Of these, the runs added for the analysis of the band edges used 53 vCPU-minutes."]}}